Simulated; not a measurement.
{"series": "Core levels after adsorption of B2H6 on bare silicides and aluminides", "what_changes": "the compound", "about": "These values are gathered from the members' own records, and the series may have further members that aren't given here. A pair of members is compared in the methods that have both. The methods disagree on it if two put it in opposite orders, each by more than any stated margin, and it's otherwise too close to tell if one is within that margin. Signs are counted likewise. A percentage is null where the mean size is within the margin. Agreement between methods doesn't show that they're right.", "quantities": [{"quantity": "B 1s binding energy from the Fermi level, in eV", "methods_and_checks": ["Plane-wave PAW DFT in VASP 6.6.1, as the difference of total energies with and without a core hole, corrected on a surface for the hole's periodic images. Each functional takes the same structure, which r²SCAN+rVV10 in our DFT code relaxed, mostly from a learned potential's proposal. Each element's binding energies are tied to one measured line, so the functionals' agreement on their size shows little, and it's their changes between members that test them. The runs have a frozen core, and on our test molecules r²SCAN's 2p shifts of Al, Si, P and S were on average 6 to 7% larger than all-electron PySCF's, by up to 0.6 eV, and some metals' were off by as large a share or more. A small shift whose initial- and final-state parts nearly cancel can be off by a larger one. A member with unlike atoms of an element gives the sort that its note names. Unless the quantity names an element, that atom can be of another element from one member to the next, as the one that binds comes first. Outside metals each face has its own zero, its vacuum level, so a change of binding energy between faces includes that of their potentials, and spectra wouldn't show it as it stands. Members can differ in their site and coverage, and their own records have the known errors."], "members": [{"member": "bare C54-TiSi₂(001)", "note": "1s of B in B2H6, bonded to 4 H and B, and to Ti of the surface; its sort is unchecked against measurements", "r²SCAN": 189.9, "RPBE": 190.14, "PBEsol": 190.01}, {"member": "bare NiSi(010), in the setting Pnma, whose b is the shortest axis", "note": "1s of B in B2H6, bonded to 4 H and B, and to 2 Ni of the surface; its sort is unchecked against measurements", "r²SCAN": 190.4, "RPBE": 190.7, "PBEsol": 190.58}, {"member": "bare RuAl(110)", "note": "1s of B in B2H6, bonded to 4 H and B, and to Ru of the surface; its sort is unchecked against measurements", "r²SCAN": 189.87, "RPBE": 190.16, "PBEsol": 190.04}], "agreement": {"margin": 0.1, "all methods": {"on_each_member's_sign": {"agree": 3, "disagree": 0}, "on_each_pair's_order": {"agree": 2, "disagree": 0, "too_close_to_tell": 1}}, "RPBE against r²SCAN": {"on_each_member's_sign": {"agree": 3, "disagree": 0}, "on_each_pair's_order": {"agree": 2, "disagree": 0, "too_close_to_tell": 1}, "mean_difference": 0.277, "mean_absolute_difference_as_percent_of_the_mean_size": 0.1, "mean_absolute_difference_in_changes_between_members_as_percent_of_their_mean_size": 11.3}, "PBEsol against r²SCAN": {"on_each_member's_sign": {"agree": 3, "disagree": 0}, "on_each_pair's_order": {"agree": 2, "disagree": 0, "too_close_to_tell": 1}, "mean_difference": 0.153, "mean_absolute_difference_as_percent_of_the_mean_size": 0.1, "mean_absolute_difference_in_changes_between_members_as_percent_of_their_mean_size": 13.2}}}, {"quantity": "shift from free B2H6's B bonded to 4 H and B, in eV", "methods_and_checks": ["Plane-wave PAW DFT in VASP 6.6.1, as the difference of total energies with and without a core hole, corrected on a surface for the hole's periodic images. Each functional takes the same structure, which r²SCAN+rVV10 in our DFT code relaxed, mostly from a learned potential's proposal. Each element's binding energies are tied to one measured line, so the functionals' agreement on their size shows little, and it's their changes between members that test them. The runs have a frozen core, and on our test molecules r²SCAN's 2p shifts of Al, Si, P and S were on average 6 to 7% larger than all-electron PySCF's, by up to 0.6 eV, and some metals' were off by as large a share or more. A small shift whose initial- and final-state parts nearly cancel can be off by a larger one. A member with unlike atoms of an element gives the sort that its note names. Unless the quantity names an element, that atom can be of another element from one member to the next, as the one that binds comes first. Outside metals each face has its own zero, its vacuum level, so a change of binding energy between faces includes that of their potentials, and spectra wouldn't show it as it stands. Members can differ in their site and coverage, and their own records have the known errors."], "members": [{"member": "bare C54-TiSi₂(001)", "note": "1s of B in B2H6, bonded to 4 H and B, and to Ti of the surface; counted from free B2H6's B bonded to 4 H and B; its sort is unchecked against measurements", "r²SCAN": -3.14, "RPBE": -3.3, "PBEsol": -3.16}, {"member": "bare NiSi(010), in the setting Pnma, whose b is the shortest axis", "note": "1s of B in B2H6, bonded to 4 H and B, and to 2 Ni of the surface; counted from free B2H6's B bonded to 4 H and B; its sort is unchecked against measurements", "r²SCAN": -1.68, "RPBE": -1.86, "PBEsol": -1.69}, {"member": "bare RuAl(110)", "note": "1s of B in B2H6, bonded to 4 H and B, and to Ru of the surface; counted from free B2H6's B bonded to 4 H and B; its sort is unchecked against measurements", "r²SCAN": -2.18, "RPBE": -2.36, "PBEsol": -2.17}], "agreement": {"margin": 0.1, "all methods": {"on_each_member's_sign": {"agree": 3, "disagree": 0}, "on_each_pair's_order": {"agree": 3, "disagree": 0}}, "RPBE against r²SCAN": {"on_each_member's_sign": {"agree": 3, "disagree": 0}, "on_each_pair's_order": {"agree": 3, "disagree": 0}, "mean_difference": -0.173, "mean_absolute_difference_as_percent_of_the_mean_size": 7.4, "mean_absolute_difference_in_changes_between_members_as_percent_of_their_mean_size": 1.4}, "PBEsol against r²SCAN": {"on_each_member's_sign": {"agree": 3, "disagree": 0}, "on_each_pair's_order": {"agree": 3, "disagree": 0}, "mean_difference": -0.00667, "mean_absolute_difference_as_percent_of_the_mean_size": 0.6, "mean_absolute_difference_in_changes_between_members_as_percent_of_their_mean_size": 2.1}}}, {"quantity": "shift from the substrate's own line, of a surface atom that the species has changed, in eV", "methods_and_checks": ["Plane-wave PAW DFT in VASP 6.6.1, as the difference of total energies with and without a core hole, corrected on a surface for the hole's periodic images. Each functional takes the same structure, which r²SCAN+rVV10 in our DFT code relaxed, mostly from a learned potential's proposal. Each element's binding energies are tied to one measured line, so the functionals' agreement on their size shows little, and it's their changes between members that test them. The runs have a frozen core, and on our test molecules r²SCAN's 2p shifts of Al, Si, P and S were on average 6 to 7% larger than all-electron PySCF's, by up to 0.6 eV, and some metals' were off by as large a share or more. A small shift whose initial- and final-state parts nearly cancel can be off by a larger one. A member with unlike atoms of an element gives the sort that its note names. Unless the quantity names an element, that atom can be of another element from one member to the next, as the one that binds comes first. Outside metals each face has its own zero, its vacuum level, so a change of binding energy between faces includes that of their potentials, and spectra wouldn't show it as it stands. Members can differ in their site and coverage, and their own records have the known errors."], "members": [{"member": "bare C54-TiSi₂(001)", "note": "2p3/2 of surface Ti bonded to 2 H and 8 Si, and to B of the species; its sort is unchecked against measurements", "r²SCAN": 0.45, "RPBE": 0.44, "PBEsol": 0.45}, {"member": "bare NiSi(010), in the setting Pnma, whose b is the shortest axis", "note": "2p3/2 of surface Ni bonded to H and 4 Si, and to B of the species; its sort is unchecked against measurements", "r²SCAN": -0.75, "RPBE": -0.71, "PBEsol": -0.7}, {"member": "bare RuAl(110)", "note": "3d5/2 of surface Ru bonded to 2 H, 6 Al and 4 Ru, and to B of the species; its sort is unchecked against measurements", "r²SCAN": 0.46, "RPBE": 0.44, "PBEsol": 0.45}], "agreement": {"margin": 0.1, "all methods": {"on_each_member's_sign": {"agree": 3, "disagree": 0}, "on_each_pair's_order": {"agree": 2, "disagree": 0, "too_close_to_tell": 1}}, "RPBE against r²SCAN": {"on_each_member's_sign": {"agree": 3, "disagree": 0}, "on_each_pair's_order": {"agree": 2, "disagree": 0, "too_close_to_tell": 1}, "mean_difference": 0.00333, "mean_absolute_difference_as_percent_of_the_mean_size": 4.2, "mean_absolute_difference_in_changes_between_members_as_percent_of_their_mean_size": 5.0}, "PBEsol against r²SCAN": {"on_each_member's_sign": {"agree": 3, "disagree": 0}, "on_each_pair's_order": {"agree": 2, "disagree": 0, "too_close_to_tell": 1}, "mean_difference": 0.0133, "mean_absolute_difference_as_percent_of_the_mean_size": 3.6, "mean_absolute_difference_in_changes_between_members_as_percent_of_their_mean_size": 5.0}}}]}